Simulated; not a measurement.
{"formula": "MnSbO4", "space_group": "Pnc2", "property": "spontaneous polarisation and its reversal", "method": {"name": "r²SCAN+U (U = 1.7 eV on Mn), by the Berry phase along a path from a relaxed non-polar structure, at 0 K", "program": "The DFT code, with our own scripts for that structure, the path, the branch and the barrier", "known_error": "In our tests on 22 ferroelectric phases, the polarisation at 0 K was typically 28% from the one measured at finite temperature and usually too high, by half or more in all five with barriers under 5 meV per atom. At worst it was 6.6 times the measured one in SrBi₂Ta₂O₉ and 3.5 times in Sn₂P₂S₆, or 1.9 and 2.3 times other published values, which we took up only after seeing those misses. No measurement tests the barrier or the field."}, "notes": ["The polarisation by this route is the change from the reference, a non-polar structure halfway to the reversed crystal, on the one branch that the Berry phase follows over 11 points of a path from there to the crystal, which are interpolated and not relaxed. It is the charge that this route carries, and one that moves other atoms, or turns whole molecules, can give another size or the opposite sign.", "The reference is the top of the path. Another route could be easier.", "References were sought only in the cell of the crystal's magnetic order. An antipolar order that needs a larger cell wasn't tried, and could lie far lower, even below the crystal.", "The values leave out spin–orbit coupling.", "The remaining notes are on the crystal's structure and ground state.", "In our tests on oxides, the gap in r²SCAN with a U missed measured ones by 0.5 eV on average, and was about as often too wide as too narrow.", "r²SCAN+U can choose the wrong magnetic order, or give one to a crystal that really has none."], "caution": "Some of these results are doubtful; see the notes after them.", "values": {"spontaneous_polarisation_μC_per_cm2": null, "switching_barrier_upper_bound_meV_per_atom": 224, "polar_well_depth_upper_bound_meV_per_atom": null, "ideal_switching_field_upper_bound_MV_per_cm": null, "polarisation_by_this_route_μC_per_cm2": 11.1, "its_components_along_the_axes_μC_per_cm2": {"c": 11.1}, "quanta_between_branches_μC_per_cm2": {"c": 67.3}, "shifts_along_the_polarisation_Å": {"Mn": -0.18, "Sb": 0.16, "O1": -0.09, "O2": 0.09}, "reference_band_gap_eV": 1.05, "reference_energy_above_the_crystal_meV_per_atom": null, "reference_structure": {"space_group": "P2/c", "cell": {"a": 4.603, "b": 5.667, "c": 7.213, "beta": 129.27}, "sites": [["Mn", "2e", 0, 0.0059, 0.25], ["Sb", "2b", 0.5, 0.5, 0], ["O", "2e", 0, 0.3516, 0.25], ["O", "2f", 0.5, 0.6335, 0.25], ["O", "4g", 0.2979, 0.1909, 0.0004]]}}, "structure": {"cell": {"a": 5.209, "b": 4.569, "c": 5.495}, "sites": [["Mn", "2a", 0, 0, 0], ["Sb", "2b", 0.5, 0, 0.3117], ["O", "4c", 0.1703, 0.2219, 0.2654], ["O", "4c", 0.3427, 0.7404, 0.5494]], "relaxed_in": "r²SCAN+U (U = 1.7 eV on Mn)", "starting_structure": "a calculated one from the Alexandria database"}, "ground_state": {"method": "r²SCAN+U", "program": "dft", "energy_above_hull_meV_per_atom": 45, "magnetic_order": "antiferromagnetic", "kind_of_order_is_decided_in_this_method": false}, "notes_on_the_results": {"notes": ["Those differ slightly, which adds to the error of any difference between the runs, and can by itself fail a check.", "The polarisation is given as this route's and not as the crystal's, since the route carries so little charge for its barrier that a field is unlikely to drive it.", "Relaxed with its symmetry held, the reference came out 224 meV per atom above the crystal. It is given with its own axes, origin and order of sites.", "The shifts of the crystal's sites run from the reference to the crystal, and are measured from the mean of the O atoms. The largest shift in any direction is 1.16 Å, of Mn.", "No switching field is given, since the polarisation, as interpolated over 8 even steps, grows only slowly along part of the path, or falls there.", "The path has a gap at every point that was calculated.", "Another reference, in space group Pban, lies 202 meV per atom above the crystal. It gives no polarisation, since a point on the way to it came out with no gap, or one under 0.15 eV, which in a magnet may be a failing of the calculation.", "Another reference, in space group Pmna, lies 211 meV per atom above the crystal. It gives no polarisation, since a point on the way to it came out with no gap, or one under 0.15 eV, which in a magnet may be a failing of the calculation.", "The lowest reference did relax, but we give no depth for the polar well where a calculation on its route failed or is in doubt.", "With a U this crystal's electrons have several states, which weren't searched again in the reference. That could therefore lie lower, so its energy, the well's depth and the field aren't given as values. Where a reference slides back into the crystal, it is relaxed again from a symmetric filling of the orbitals, which can leave it tens of meV per atom too high.", "The remaining notes are on the crystal's structure and ground state.", "The crystal lies 45 meV per atom above another structure of this formula, one built by analogy with a form of CrSbO₄, in space group Cmmm.", "The magnetic order is undecided, since the lowest states are too close to rank with confidence.", "The gap depends on the order: in r²SCAN+U and on the same k-points, another state, with a net moment of 4.0 μB per formula unit, has no gap."]}, "run_times": {"this_property": ["r²SCAN+U relaxation, 11 runs (24 atoms, spin-polarised): from 10 s (60 k-points, 2 steps) to 51 s (140 k-points, 5 steps) on 16 vCPUs, summing to 4.4 min.", "r²SCAN+U single point, 4 runs (24 atoms, spin-polarised): from 11 s (144 k-points) to 25 s (308 k-points) on 16 vCPUs (AMD EPYC), summing to 63 s.", "r²SCAN+U single point with band energies, 12 runs (24 atoms, spin-polarised): from 10 s (144 k-points, bands at 13 k-points) to 83 s (144 k-points, bands at 73 k-points) on 16 vCPUs, summing to 6.8 min.", "r²SCAN+U single point with Berry-phase polarisation, 23 runs (24 atoms, 90 k-points, spin-polarised): 49 s to 3.6 min each on 16 vCPUs, summing to 38 min.", "r²SCAN+U single point with Berry-phase polarisation, stopped by an error, 4 runs (24 atoms, 90 k-points, spin-polarised): 26 s to 1.7 min each on 16 vCPUs, summing to 4.0 min.", "r²SCAN+U single point with Berry-phase polarisation, 18 runs (24 atoms, 90 k-points, spin-polarised): 5 to 36 s each on 16 vCPUs, summing to 6.5 min.", "Together these used 16 vCPU-hours."]}}